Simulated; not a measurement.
{"formula": "Co4Ni3", "space_group": "Immm", "property": "relaxed structure and formation energy", "method": {"name": "r²SCAN", "program": "dft", "known_error": "On magnetic metals in our tests, it missed measured formation enthalpies by 0.08 eV per atom and volumes by 2% on average. Its competing phases and elements may have used one too. Put on one zero, their energies agreed within 0.13 meV per atom in nine of ten, but about one magnetic run in fifty ended in another state."}, "notes": ["A learned potential took the relaxation's first steps, and DFT finished it. No distortion of lower symmetry was looked for, except any that an order of spins or orbitals brings, so the crystal may be unstable against one.", "The hull is built from a list of measured and predicted phases of these elements, in the same method. Most of those were relaxed by a learned potential and then loosely by DFT, which in a few left the potential's cell as it was.", "In our tests the cohesive energies of 22 transition metals missed by 0.4 eV per atom on average, and a compound carries its elements' errors in proportion.", "The states at the Fermi level are averaged over about 0.1 eV.", "A label such as Co1 counts that element's sites, in the structure's order.", "The formation energy is relative to ferromagnetic fcc Co (lower in r²SCAN than its usual form) and ferromagnetic fcc Ni.", "r²SCAN puts the magnetic metals Cr, Fe and Co too low in energy beside many of their compounds, so one that has been made can seem unstable, most of all where that element is among its competing phases. In our tests, the formation energies of CoSb, Co₂P, Zr₂Co, HfCo₂, FeGe, FeSi and Cr₃Si lay about 0.1 to 0.2 eV per atom above measured ones, but those of Pt's alloys with Cr or Fe (CrPt₃, FePt, FePt₃ and Fe₃Pt) lay about as far below.", "r²SCAN can give a metal moments that are too large, or that the real one lacks, and can choose the wrong order."], "values": {"formation_energy_eV_per_atom": -0.001, "energy_above_hull_meV_per_atom": 23, "cohesive_energy_eV_per_atom": 4.7, "band_gap_eV": 0.0, "states_at_fermi_level_per_eV_per_atom": 0.75, "unenhanced_sommerfeld_coefficient_mJ_per_K2_per_mol_of_atoms": 1.76, "density_g_per_cm3": 9.18, "volume_Å3_per_atom": 10.64, "magnetic_order": "ferromagnetic", "kind_of_order_is_decided_in_this_method": true, "net_moment_μB_per_formula_unit": 9.56, "dimensions_of_bonding": 3, "is_polar": false, "nearest_neighbours_Å": {"Co–Co": 2.42, "Ni–Ni": 2.42}, "neighbours": {"Co1": "7 Co (2 at 2.42, 1 at 2.43 and 4 at 2.49 Å) and 5 Ni (1 at 2.46 and 4 at 2.49 Å) [cuboctahedron]", "Co2": "4 Co (2 at 2.42, 1 at 2.43 and 1 at 2.45 Å) and 8 Ni (4 at 2.48 and 4 at 2.49 Å) [cuboctahedron]", "Ni1": "4 Ni (2 at 2.42 and 2 at 2.43 Å) and 8 Co at 2.49 Å [cuboctahedron]", "Ni2": "3 Ni (2 at 2.42 and 1 at 2.43 Å) and 9 Co (1 at 2.46, 4 at 2.48 and 4 at 2.49 Å) [cuboctahedron]"}, "lowest_mixture_of_other_formulas": [{"formula": "CoNi", "space_group": "Pmma", "share_of_atoms": 0.714, "formation_energy_eV_per_atom": -0.024, "structure_is_from": "our own calculations"}, {"formula": "Co3Ni", "space_group": "P6_3/mmc", "share_of_atoms": 0.286, "formation_energy_eV_per_atom": -0.021, "structure_is_from": "the Materials Project"}], "energy_above_that_mixture_meV_per_atom": 23}, "structure": {"cell": {"a": 2.423, "b": 3.598, "c": 17.09}, "sites": [["Co", "4i", 0, 0, 0.286], ["Co", "4i", 0, 0, 0.4284], ["Ni", "2a", 0, 0, 0], ["Ni", "4i", 0, 0, 0.1423]], "relaxed_in": "r²SCAN", "before_relaxation": {"source": "a calculated one from the Alexandria database", "space_group": "Immm", "cell": {"a": 2.463, "b": 3.578, "c": 17.294}, "sites": [["Co", "4i", 0, 0, 0.2848], ["Co", "4i", 0, 0, 0.428], ["Ni", "2a", 0, 0, 0], ["Ni", "4i", 0, 0, 0.1421]]}}, "notes_on_the_results": {"notes": ["Another structure of this formula, one from Alexandria in space group P6_3/m, lies 7 meV per atom above the crystal."]}, "run_times": {"relaxation_and_ground_state": ["The learned potential PET-OMat, first guess at the structure, which DFT may not use (7 atoms): 9 s on 4 vCPUs (Intel Xeon).", "r²SCAN single point, 8 runs (7 atoms): from 12 s (144 k-points, spin-polarised) to 41 s (720 k-points, spin-polarised, light settings) on 4 vCPUs (AMD EPYC), summing to 3.1 min.", "r²SCAN single point, 23 runs (spin-polarised): from 12 s (14 atoms, 360 k-points, light settings) to 58 s (14 atoms, 400 k-points, light settings) on 16 vCPUs (AMD EPYC), summing to 8.2 min.", "r²SCAN relaxation, 4 runs (spin-polarised): from 19 s (7 atoms, 640 k-points, 8 steps) to 39 s (14 atoms, 288 k-points, 8 steps) on 16 vCPUs (AMD EPYC), summing to 1.8 min.", "r²SCAN single point, with its SCF unconverged (7 atoms, 720 k-points, spin-polarised, light settings): 4.6 min on 4 vCPUs (AMD EPYC).", "r²SCAN single point, 7 runs (spin-polarised, light settings): from 50 s (14 atoms, 360 k-points) to 2.4 min (7 atoms, 720 k-points) on 16 vCPUs (AMD EPYC), summing to 9.3 min.", "r²SCAN single point, 5 runs (7 atoms, 720 k-points, spin-polarised, light settings): 63 s to 3.0 min each on 4 vCPUs (AMD EPYC), summing to 7.8 min.", "r²SCAN single point with band energies, 2 runs (7 atoms, 1,280 k-points, bands at 264 k-points, spin-polarised): 19 to 22 s each on 16 vCPUs (AMD EPYC).", "Together these used 6.4 vCPU-hours."]}}